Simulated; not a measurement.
{"formula": "CsI", "space_group": "Pm-3m", "property": "relaxed structure and ground state", "method": {"name": "r²SCAN+D4", "program": "dft", "in_general": "The crystal is relaxed with density functional theory in a plane-wave PAW code, using r²SCAN+D4, with spin. That is r²SCAN, a meta-GGA functional, with the D4 correction for dispersion forces. DFT starts from a learned potential's guess (PET-MAD or PET-OMat) where that lies near the starting structure, and from the starting structure too where the guess goes far. A few collinear magnetic orders are tried wherever a moment survives, and the relaxation keeps the starting symmetry unless such an order lowers it. All this is at 0 K, for perfectly ordered crystals, without zero-point energy, spin–orbit coupling or a Hubbard U. D4 adds an attraction between pairs of atoms, whose strength goes by their elements, their numbers of neighbours and their estimated charges, and a term for triples. For many elements the pairs' strength can change abruptly with the number of neighbours, which put steps of up to 40 meV per atom in the energies of their measured crystals as we scaled the cells. Such steps turned up with Be, Na, Mg, K, Ca, Cr, Mn, Fe, Co, Ni, Rb, Sr, Tc, Ru, Pd, In, Sn, Cs, Ba, Eu, Re, Os, Tl and Pb, though seldom with some of them. Smaller ones, of up to about 7 meV per atom, also turned up with some of the other elements, most often Mo and W.", "caveats": ["Spin–orbit coupling, which is left out, may narrow this gap. In our tests on 207 iodides, pooled over methods from PBE and r²SCAN to hybrids and G₀W₀, it took 0.2 eV off the gap in the median, and up to 0.5."]}, "notes": ["The dispersion term of r²SCAN+D4 can change abruptly with an atom's number of neighbours. As we scaled measured crystals' cells, this put steps of up to 5 meV per atom in the energies of some with Cs. We didn't check this crystal or its elements' references for such a step. One could make its cell and energy wrong."], "structure": {"cell": {"a": 4.583}, "sites": [["Cs", "1a", 0, 0, 0], ["I", "1b", 0.5, 0.5, 0.5]], "relaxed_in": "r²SCAN+D4", "starting_structure": "a measured one from the Crystallography Open Database", "before_relaxation": {"space_group": "Pm-3m", "cell": {"a": 4.567}, "sites": [["Cs", "1a", 0, 0, 0], ["I", "1b", 0.5, 0.5, 0.5]]}}, "values": {"volume_Å3_per_atom": 48.14, "density_g_per_cm3": 4.48, "formation_energy_eV_per_atom": -1.779, "band_gap_eV": 4.58, "least_direct_gap_eV": 4.66, "magnetic_order": "none"}, "measured": ["Measured at an unlisted temperature: a = 4.567 Å (Wyckoff, Crystal Structures, volume 1, 1963; COD 9008790). The relaxed volume is 1.1% larger."], "notes_on_the_results": {"notes": ["Relaxed CsI: space group Pm-3m, 2 atoms in the primitive cell, 48.14 Å³ per atom, 4.48 g/cm³", "Neighbours: Cs has 8 I at 3.97 Å [CsI₈ cube]. I has 8 Cs at 3.97 Å.", "Formation energy: −1.779 eV per atom, from bcc Cs (space group Im-3m) and solid I₂ (space group Cmce).", "Magnetism: no moments survive from a start with parallel spins.", "Band gap (r²SCAN+D4): 4.58 eV, indirect, from M to Γ. The least direct gap is 4.66 eV, at Γ. Spin–orbit coupling, which is left out, may narrow this gap. In our tests on 207 iodides, pooled over methods from PBE and r²SCAN to hybrids and G₀W₀, it took 0.2 eV off the gap in the median, and up to 0.5."]}, "run_times": {"this_calculation": ["r²SCAN+D4 single point (2 atoms, 5×5×5 k-mesh, spin-polarised): 3 s on 4 vCPUs (Intel Xeon).", "r²SCAN+D4 relaxation, 2 runs (2 atoms): 4 s (5×5×5 k-mesh, 4 steps) and 5 s (500 k-points, 2 steps) on 4 vCPUs (Intel Xeon).", "r²SCAN+D4 single point with band energies, 2 runs (2 atoms, 5×5×5 k-mesh): 2 s (bands at 20 k-points) and 5 s (bands at 51 k-points) on 4 vCPUs (Intel Xeon).", "Together these used 76 vCPU-seconds."]}}